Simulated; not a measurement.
{"material": "P2₁3 PdGa(100) on Imma BaAg₂(011)", "family": "joints between two conductors", "design": {"substrate": "BaAg2", "film": "PdGa", "fit": 1}, "method": "One abrupt interface between two stoichiometric slabs in vacuum, at 0 K, with the film strained to the substrate. Indices are on the axes of each space group's standard setting. Each crystal was relaxed beforehand in r²SCAN+rVV10 in VASP. The learned potential PET-MAD ranked its faces and endings, and with D3 chose the arrangement, and but for magnetic metals and some other magnets set the film's thinning and inner displacements and each slab's far face, which DFT holds as they are. r²SCAN+rVV10 in our DFT code (PAW, 480 eV, dipole correction) relaxed up to 6 Å on each side of the interface, and the same atoms of each slab alone, for up to three pairs of endings. The values are those of the pair with the highest work of separation less the cost of its two cuts, which is the potential's less what the bare slabs gain in DFT.", "check_against_measurements": {"summary": "The works were compared with published values for 30 pairs. The 6 pairs of solid elements, whose values rest on estimated surface energies, were 0.27 J/m² off (root mean square), but the 24 of a metal on a carbide, nitride or boride, mostly measured as liquid drops and then raised by 28% (the median by which the solid metals' calculated surface energies exceed their liquids' measured surface tensions), were 1.3 J/m² too high on average, and their differences hardly beat predicting none (1.15 against 1.26 J/m²). The work functions of 41 faces, nearly all of elements, were 0.31 eV off, and 0.11 eV too low on average. Works between other compounds, and the distance, are unchecked. About a fifth of the library was added after this comparison: most of its magnets, ordered alloys and semimetals, every crystal of over 24 atoms, and those with Pr, Nd or a noble gas.", "properties": {"work of separation": {"bar": "missed, with an error in a change of 1.18 J/m², against a bar of 0.45 and 1.44 for predicting no change", "least_change_taken_as_resolved": "1.45 J/m²"}, "contact potential": {"bar": "missed, with an error in a change of 0.41 eV, against a bar of 0.30 and 0.82 for predicting no change", "least_change_taken_as_resolved": "0.45 eV"}}}, "warnings": ["Nothing tests how far the two crystals would react in time, or whether this interface could be grown. Other faces, endings or oxygen contents can give very different values."], "caution": "Some of these results are doubtful; see the notes after them.", "substrate": {"formula": "BaAg2", "space_group": "Imma", "lattice_lengths_A": [4.95, 7.989, 8.359], "face": "(011)", "cells_in_the_ending": 1, "outer_planes_before_relaxing": "BaAg, Ag at 1.1 Å, Ag at 2.3 Å", "on_the_relaxed_bare_face": "each element's outermost atom lies at a depth of 0.0 Å for Ba and 0.4 Å for Ag", "bare_work_function_eV": 2.31}, "film": {"formula": "PdGa", "space_group": "P2_13", "lattice_lengths_A": [4.889, 4.889, 4.889], "face": "(100)", "cells_in_the_ending": 1, "outer_planes_before_relaxing": "PdGa, PdGa at 1.0 Å, PdGa at 2.5 Å", "on_the_relaxed_bare_face": "each element's outermost atom lies at a depth of 0.0 Å for Ga and 0.0 Å for Pd", "note": "The lattice lengths are the unstrained crystal's, and the bare levels the strained film's.", "bare_work_function_eV": 4.43}, "fit": "6 cells of PdGa(100) on 5 of BaAg₂(011), with [010] along [31-1], in 143.1 Å² and 180 atoms; the film is strained by +4.4% and −4.5% in the plane and +0.4% along its normal", "values": {"work_of_separation_J_per_m2": 1.51, "shortest_distance_across_A": 2.58, "contact_potential_eV": 2.12}, "standard_errors": {}, "definitions": {"work_of_separation_J_per_m2": "The energy to part the interface into two relaxed slabs, with the film still strained.", "shortest_distance_across_A": "The shortest distance between an atom of the substrate and one of the film.", "contact_potential_eV": "The film's work function less the substrate's, on the bare faces that join."}, "search": ["the learned potential PET-MAD, with D3's dispersion, relaxed 32 placings, and has a work of separation of 1.62 J/m² for this one", "BaAg₂ ends, before relaxing and in one cell of its face, in BaAg, Ag at 1.1 Å, Ag at 2.3 Å", "PdGa ends, before relaxing and in one cell of its face, in PdGa, PdGa at 1.0 Å, PdGa at 2.5 Å", "PdGa is chiral, and the search may have laid it in either hand"], "other_endings": [], "bonding": "shortest distance across 2.58 Å (Ga–Ag, the film's atom first); contacts within 1.17 times their covalent radii and 0.7 Å of both atoms' shortest: Ga–Ag 7.7 per nm² at 2.58–3.05 Å, Pd–Ag 11.2 per nm² at 2.73–3.28 Å, Pd–Ba 5.6 per nm² at 3.05–3.61 Å, Ga–Ba 3.5 per nm² at 3.17–3.54 Å", "structure": {"cell_A": [[-7.424, -5.781, 0.0], [9.899, -11.563, 0.0], [0.0, 0.0, 35.84]], "symbols": "Ba Ag Ag Ag Ag Ba Ba Ag Ag Ag Ag Ba Ba Ag Ag Ag Ag Ba Ba Ag Ag Ag Ag Ba Ba Ag Ag Ag Ag Ba Ba Ag Ag Ag Ag Ba Ba Ag Ag Ag Ag Ba Ba Ag Ag Ag Ag Ba Ba Ag Ag Ag Ag Ba Ba Ag Ag Ag Ag Ba Pd Ga Ga Pd Pd Ga Ga Pd Pd Ga Ga Pd Pd Ga Ga Pd Pd Ga Ga Pd Pd Ga Ga Pd Pd Ga Ga Pd Pd Ga Ga Pd Pd Ga Ga Pd Pd Ga Ga Pd Pd Ga Ga Pd Pd Ga Ga Pd Pd Ga Ga Pd Pd Ga Ga Pd Pd Ga Ga Pd Pd Ga Ga Pd Pd Ga Ga Pd Pd Ga Ga Pd Pd Ga Ga Pd Pd Ga Ga Pd Pd Ga Ga Pd Pd Ga Ga Pd Pd Ga Ga Pd Pd Ga Ga Pd Pd Ga Ga Pd Pd Ga Ga Pd Pd Ga Ga Pd Pd Ga Ga Pd Pd Ga Ga Pd Pd Ga Ga Pd", "substrate_atoms": 60, "positions_from_the_learned_potential_A": [[0.0, -9.38, 6.84], [0.0, -5.89, 7.28], [2.48, -7.0, 7.9], [2.48, -9.53, 9.2], [0.0, -10.58, 10.18], [-0.0, -7.14, 10.3], [2.62, -9.75, 13.0], [2.47, -6.33, 12.53], [-0.0, -7.25, 13.65], [-0.04, -8.64, 15.96], [3.14, -9.87, 16.61], [2.73, -6.79, 15.84], [-2.47, -3.6, 6.84], [7.43, -11.67, 7.28], [0.0, -1.22, 7.9], [0.0, -3.75, 9.2], [-2.47, -4.8, 10.18], [7.42, -12.92, 10.3], [-0.06, -4.01, 13.18], [-0.09, -0.62, 12.57], [7.54, -13.34, 13.85], [-1.34, -2.99, 16.54], [0.07, -5.35, 16.86], [-6.84, -5.83, 15.89], [4.95, -9.38, 6.84], [4.95, -5.89, 7.28], [0.0, -12.78, 7.9], [7.43, -9.53, 9.2], [4.95, -10.58, 10.18], [4.95, -7.14, 10.3], [7.42, -9.73, 12.73], [0.18, -12.11, 12.58], [5.06, -7.16, 13.46], [5.44, -8.76, 15.56], [0.79, -14.91, 15.98], [0.16, -11.85, 15.98], [2.48, -3.6, 6.84], [-4.95, -5.89, 7.28], [-2.47, -7.0, 7.9], [-2.47, -9.53, 9.2], [2.48, -4.8, 10.18], [-4.95, -7.14, 10.3], [-2.44, -9.69, 13.0], [-2.52, -6.35, 12.53], [-5.05, -7.47, 13.57], [2.16, -3.41, 15.84], [-2.48, -9.93, 16.75], [-2.89, -6.72, 15.82], [2.48, -15.16, 6.84], [2.48, -11.67, 7.28], [4.95, -12.78, 7.9], [4.95, -15.31, 9.2], [2.48, -16.36, 10.18], [2.47, -12.92, 10.3], [-5.01, -3.96, 12.65], [4.97, -12.21, 12.72], [2.51, -13.29, 13.95], [3.38, -14.1, 16.48], [-3.89, -3.46, 15.65], [5.95, -11.82, 16.12], [2.59, -14.51, 28.93], [-6.32, -5.35, 29.0], [8.19, -10.23, 28.17], [-0.73, -1.08, 28.03], [-5.63, -6.22, 26.57], [3.3, -15.27, 26.59], [-0.05, -1.84, 25.65], [8.94, -10.96, 25.59], [2.68, -14.5, 24.2], [-6.22, -5.49, 24.16], [8.25, -10.24, 23.23], [-0.72, -1.13, 23.19], [-5.6, -6.24, 21.77], [3.29, -15.31, 21.77], [-0.04, -1.83, 20.81], [8.9, -10.95, 20.8], [2.64, -14.59, 19.35], [-6.2, -5.47, 19.3], [8.17, -10.19, 18.34], [-0.78, -1.02, 18.44], [-0.71, -10.65, 28.93], [0.28, -13.06, 29.0], [4.89, -6.37, 28.17], [5.87, -8.79, 28.03], [0.97, -13.93, 26.57], [0.0, -11.42, 26.59], [6.55, -9.54, 25.65], [5.64, -7.11, 25.59], [-0.62, -10.64, 24.2], [0.38, -13.19, 24.16], [4.96, -6.39, 23.21], [5.86, -8.83, 23.17], [0.96, -13.96, 21.76], [0.01, -11.43, 21.72], [6.51, -9.52, 20.74], [5.62, -7.09, 20.74], [-0.58, -10.66, 19.3], [0.36, -13.19, 19.24], [4.98, -6.36, 18.31], [5.9, -8.8, 18.26], [-4.01, -6.8, 28.93], [-3.02, -9.21, 29.0], [1.59, -2.52, 28.17], [2.57, -4.94, 28.03], [-2.33, -10.08, 26.57], [-3.3, -7.56, 26.59], [3.25, -5.69, 25.65], [2.34, -3.25, 25.59], [-3.92, -6.79, 24.2], [-2.92, -9.34, 24.16], [1.67, -2.55, 23.22], [2.58, -4.98, 23.15], [-2.31, -10.1, 21.74], [-3.28, -7.55, 21.73], [3.26, -5.67, 20.7], [2.33, -3.2, 20.76], [-3.91, -6.79, 19.27], [-2.89, -9.22, 19.3], [1.58, -2.39, 18.27], [2.59, -4.8, 18.34], [6.3, -11.62, 28.93], [-2.61, -2.46, 29.0], [4.48, -13.12, 28.17], [-4.44, -3.97, 28.03], [-1.92, -3.33, 26.57], [7.01, -12.38, 26.59], [-3.76, -4.73, 25.65], [5.22, -13.85, 25.59], [6.39, -11.6, 24.2], [-2.51, -2.6, 24.16], [4.54, -13.13, 23.23], [-4.42, -4.02, 23.18], [-1.91, -3.35, 21.73], [7.02, -12.41, 21.78], [-3.77, -4.74, 20.75], [5.23, -13.89, 20.82], [6.38, -11.64, 19.4], [-2.59, -2.54, 19.14], [4.47, -13.1, 18.57], [-4.49, -3.99, 18.27], [3.0, -7.76, 28.93], [3.99, -10.17, 29.0], [1.18, -9.26, 28.17], [2.16, -11.68, 28.03], [4.68, -11.04, 26.57], [3.71, -8.53, 26.59], [2.84, -12.43, 25.65], [1.92, -10.0, 25.59], [3.09, -7.75, 24.2], [4.09, -10.3, 24.16], [1.25, -9.28, 23.2], [2.15, -11.71, 23.17], [4.67, -11.07, 21.75], [3.72, -8.55, 21.73], [2.81, -12.48, 20.81], [1.94, -10.0, 20.71], [3.14, -7.79, 19.28], [4.13, -10.28, 19.19], [1.19, -9.19, 18.29], [2.23, -11.79, 18.39], [-0.3, -3.91, 28.93], [0.69, -6.32, 29.0], [-2.12, -5.41, 28.17], [-1.14, -7.83, 28.03], [1.38, -7.19, 26.57], [0.41, -4.67, 26.59], [-0.46, -8.58, 25.65], [-1.37, -6.14, 25.59], [-0.21, -3.9, 24.2], [0.79, -6.45, 24.16], [-2.05, -5.43, 23.2], [-1.13, -7.87, 23.16], [1.41, -7.21, 21.74], [0.44, -4.68, 21.73], [-0.44, -8.59, 20.76], [-1.35, -6.12, 20.75], [-0.17, -3.86, 19.35], [0.9, -6.43, 19.23], [-2.15, -5.17, 18.47], [-1.09, -7.73, 18.36]], "relaxed_positions_A": [[0.0, -9.38, 6.84], [0.0, -5.89, 7.28], [2.48, -7.0, 7.9], [2.48, -9.53, 9.2], [0.0, -10.58, 10.18], [-0.0, -7.14, 10.3], [2.59, -9.74, 13.02], [2.47, -6.31, 12.55], [-0.02, -7.22, 13.68], [-0.07, -8.67, 15.96], [3.12, -9.84, 16.62], [2.71, -6.75, 15.86], [-2.47, -3.6, 6.84], [7.43, -11.67, 7.28], [0.0, -1.22, 7.9], [0.0, -3.75, 9.2], [-2.47, -4.8, 10.18], [7.42, -12.92, 10.3], [-0.07, -3.98, 13.09], [-0.07, -0.59, 12.57], [7.55, -13.33, 13.85], [-1.3, -2.92, 16.46], [0.03, -5.3, 16.86], [-6.84, -5.83, 15.89], [4.95, -9.38, 6.84], [4.95, -5.89, 7.28], [0.0, -12.78, 7.9], [7.43, -9.53, 9.2], [4.95, -10.58, 10.18], [4.95, -7.14, 10.3], [7.44, -9.71, 12.73], [0.17, -12.09, 12.59], [5.07, -7.15, 13.46], [5.43, -8.74, 15.56], [0.78, -14.95, 15.94], [0.18, -11.88, 16.02], [2.48, -3.6, 6.84], [-4.95, -5.89, 7.28], [-2.47, -7.0, 7.9], [-2.47, -9.53, 9.2], [2.48, -4.8, 10.18], [-4.95, -7.14, 10.3], [-2.43, -9.68, 12.98], [-2.53, -6.33, 12.54], [-5.05, -7.46, 13.56], [2.08, -3.38, 15.85], [-2.49, -9.92, 16.77], [-2.91, -6.7, 15.84], [2.48, -15.16, 6.84], [2.48, -11.67, 7.28], [4.95, -12.78, 7.9], [4.95, -15.31, 9.2], [2.48, -16.36, 10.18], [2.47, -12.92, 10.3], [-5.01, -3.92, 12.69], [5.0, -12.17, 12.68], [2.53, -13.24, 13.93], [3.34, -14.08, 16.5], [-3.88, -3.45, 15.7], [5.91, -11.79, 16.08], [2.6, -14.53, 28.96], [-6.31, -5.38, 29.03], [8.2, -10.25, 28.2], [-0.72, -1.11, 28.06], [-5.62, -6.25, 26.6], [3.31, -15.3, 26.62], [-0.03, -1.86, 25.68], [8.95, -10.99, 25.62], [2.69, -14.52, 24.23], [-6.21, -5.51, 24.19], [8.25, -10.26, 23.26], [-0.74, -1.13, 23.2], [-5.59, -6.29, 21.8], [3.3, -15.33, 21.78], [-0.04, -1.85, 20.83], [8.92, -10.98, 20.79], [2.63, -14.59, 19.35], [-6.18, -5.46, 19.34], [8.13, -10.15, 18.35], [-0.8, -1.0, 18.44], [-0.7, -10.68, 28.96], [0.29, -13.09, 29.03], [4.9, -6.4, 28.2], [5.88, -8.82, 28.06], [0.98, -13.96, 26.6], [0.01, -11.44, 26.62], [6.57, -9.57, 25.68], [5.65, -7.13, 25.62], [-0.61, -10.67, 24.23], [0.39, -13.22, 24.19], [4.95, -6.4, 23.25], [5.85, -8.83, 23.19], [0.97, -14.01, 21.78], [0.02, -11.44, 21.74], [6.51, -9.55, 20.77], [5.65, -7.11, 20.76], [-0.57, -10.66, 19.32], [0.38, -13.18, 19.31], [4.95, -6.32, 18.37], [5.88, -8.73, 18.25], [-4.0, -6.82, 28.96], [-3.01, -9.23, 29.03], [1.6, -2.54, 28.2], [2.58, -4.96, 28.06], [-2.32, -10.1, 26.6], [-3.29, -7.59, 26.62], [3.27, -5.72, 25.68], [2.35, -3.28, 25.62], [-3.91, -6.81, 24.23], [-2.91, -9.37, 24.19], [1.67, -2.56, 23.25], [2.57, -4.99, 23.18], [-2.3, -10.14, 21.77], [-3.27, -7.58, 21.76], [3.26, -5.69, 20.75], [2.35, -3.21, 20.76], [-3.9, -6.79, 19.3], [-2.85, -9.2, 19.35], [1.56, -2.35, 18.3], [2.58, -4.74, 18.36], [6.31, -11.64, 28.96], [-2.6, -2.49, 29.03], [4.49, -13.14, 28.2], [-4.43, -4.0, 28.06], [-1.91, -3.36, 26.6], [7.02, -12.41, 26.62], [-3.75, -4.75, 25.68], [5.24, -13.88, 25.62], [6.4, -11.63, 24.23], [-2.5, -2.62, 24.19], [4.55, -13.14, 23.26], [-4.45, -4.02, 23.21], [-1.9, -3.41, 21.75], [7.02, -12.44, 21.79], [-3.78, -4.76, 20.8], [5.24, -13.91, 20.82], [6.39, -11.65, 19.39], [-2.56, -2.54, 19.2], [4.45, -13.07, 18.6], [-4.5, -3.95, 18.31], [3.01, -7.79, 28.96], [4.0, -10.2, 29.03], [1.19, -9.29, 28.2], [2.17, -11.71, 28.06], [4.69, -11.07, 26.6], [3.72, -8.55, 26.62], [2.85, -12.46, 25.68], [1.94, -10.02, 25.62], [3.1, -7.78, 24.23], [4.1, -10.33, 24.19], [1.25, -9.29, 23.23], [2.14, -11.72, 23.2], [4.68, -11.11, 21.77], [3.72, -8.56, 21.73], [2.82, -12.51, 20.85], [1.96, -10.02, 20.71], [3.12, -7.76, 19.3], [4.15, -10.23, 19.24], [1.18, -9.17, 18.3], [2.23, -11.76, 18.42], [-0.29, -3.93, 28.96], [0.7, -6.34, 29.03], [-2.11, -5.43, 28.2], [-1.13, -7.85, 28.06], [1.39, -7.21, 26.6], [0.42, -4.7, 26.62], [-0.45, -8.61, 25.68], [-1.36, -6.17, 25.62], [-0.2, -3.92, 24.23], [0.8, -6.48, 24.19], [-2.04, -5.44, 23.24], [-1.14, -7.88, 23.19], [1.42, -7.25, 21.76], [0.45, -4.71, 21.74], [-0.43, -8.61, 20.79], [-1.32, -6.16, 20.75], [-0.17, -3.85, 19.36], [0.9, -6.39, 19.25], [-2.16, -5.17, 18.52], [-1.1, -7.7, 18.35]], "largest_force_eV_per_A": 0.025}, "notes_on_the_results": {"warnings": ["The joined cell has rearranged, moving an atom of Ag in BaAg₂ by 2.3 Å, and another search could end elsewhere."]}, "run_times": ["structure search with the learned potential PET-MAD and D3 (180 atoms): 295 s on 16 vCPUs (Intel Xeon).", "r²SCAN+rVV10 relaxation of a slab in our DFT code, 2 runs (120 to 180 atoms): 544 to 918 s each on 16 vCPUs (Intel Xeon).", "r²SCAN+rVV10 single point of a slab in our DFT code, 2 runs (120 to 180 atoms): 352 to 878 s each on 16 vCPUs (Intel Xeon).", "r²SCAN+rVV10 relaxation of a slab in our DFT code (60 atoms): 100 s on 16 vCPUs (AMD EPYC).", "r²SCAN+rVV10 single point of a slab in our DFT code (60 atoms): 154 s on 16 vCPUs (AMD EPYC)."]}